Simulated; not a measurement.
{"property": "hyperfine couplings of a paramagnetic defect, as ESR and ENDOR would see them", "host": "hafnon, HfSiO₄", "formula": "HfSiO4", "defect": "B on a site of Si", "symbol": "B_Si", "charge": 0, "spin_S": "1/2", "method": "Every coupling is calculated by DFT, and not measured, in the plane-wave PAW program VASP 6.6.1 (a patched build), with the tensors as in Szász, Hornos, Marsman and Gali (Phys. Rev. B 88, 075202). Each is under its method's name: the screened hybrid HSE06; DD-PBE0, an unscreened hybrid with a share of 1/ε∞ = 0.269 of exact exchange (with ε∞ from r²SCAN in our DFT code); the meta-GGA r²SCAN; or the GGA PBEsol. With less exact exchange a trapped carrier tends to spread further. The cell has 180 sites, on r²SCAN's lattice from our DFT code, with the Γ point alone, a cutoff of 400 eV and the PAW files B, Hf_sv, O and Si_GW. The starting structure and the spin came from an earlier search over sites, shapes and spins, in r²SCAN and HSE06 in our DFT code. HSE06 relaxed it at that spin, aiming at forces under 0.05 eV/Å. Each method was then made self-consistent at that one structure and spin, from HSE06's orbitals. The contact term includes VASP's perturbative term for the core's polarisation at B and O, which VASP finds with a GGA's potential in every method. It leaves out the frozen core's polarisation at Hf and Si. No quadrupole coupling is given for Hf, as the field gradient there depends too much on the PAW file or on spin–orbit coupling. The calculation is scalar-relativistic, with no spin–orbit coupling, and so has no g shift and no orbital term. It has no vibrations either. Nuclear spins, moments and abundances are from EasySpin's table, after Stone (IAEA INDC(NDS)-0658 and 0650).", "lab_check": "For nuclei other than transition-metal guests' own, the method passed its check against 73 measured couplings of 45 centres: HSE06's median error in a coupling's size was 7%, with 65 within 30%. DD-PBE0's was 7%, r²SCAN's 10% and PBEsol's 19%. HSE06's median error in 16 measured quadrupole couplings' sizes was 8%, and 58 of 71 centres had the point group of their source's model. Signs weren't checked, and many of the measured values were read from abstracts or from others' tables. Another 8 measured centres have no finished calculation.", "known_error": "In tests in HSE06 on a few centres, the largest coupling of the atom with the most spin changed by up to 7% in a cell twice as large (5 centres, in SiC, AlN, Si₃N₄ and HfO₂), by up to 3% with a higher cutoff and finer grids (9 centres), and by under 1% when relaxed further (10). In the first two of those tests, weaker couplings changed by up to 11% and 6%. All of those were at the Γ point. For five more centres in smaller cells of InGaZnO₄, In₂O₃ and ZnO, three of them at a mean-value point, the higher cutoff and finer grids changed none by over 4%. In narrower gaps the spin reaches further, and the errors are larger: for Se⁺ in Si, in PBEsol, 512 sites on a mesh changed the nearest Si's coupling by about 20%, and a weaker one by over a factor of two. Each PAW file was tested on a few small radicals or free ions, against all-electron X2C in PySCF in the same functional, with the coupling's operator by our own code. Each isotope below has VASP's error in a for the worst test with s-like spin, and for the worst with pure p or d spin, whose a comes from polarisation alone, where there was such a test. Those errors are percentages of the all-electron HSE06 value, and a positive one lies on the side away from zero. With p or d spin, much of r²SCAN's and PBEsol's difference from HSE06 in a is this error in the core's treatment, so b and the atoms' spins compare the functionals more fairly. The field gradients weren't tested in that way. Quadrupole couplings of B, Zn, Ga, Ge and In may be somewhat off. Searching 61 defects again, with three times the random moves, found a lower state at 7 of their 183 stable charges (4%).", "definitions": "Couplings are for H = S·A·I, with the state's whole spin S, and include the sign of the isotope's magnetic moment. The isotropic part a is the contact term. The axial part b is half of the dipolar principal value of largest size, so an axial tensor has a + 2b along its axis and a − b across it. At g = 2, 28.0 MHz splits a line by 1 mT. Vzz is the electric field gradient's principal value of largest size, and η is |Vxx − Vyy|/|Vzz|. In the methods other than HSE06, b and Vzz are from the principal values whose axes lie nearest to HSE06's. An atom's spin is the net spin, in electrons, of all the space that is nearer to it than to any other atom, so a vacancy's is shared among its neighbours. The parts by angular momentum are those within its PAW sphere, which misses much of a diffuse orbital and can take in some of a neighbour's. Places are in Å from the defect's middle. They and the axes are in the Cartesian frame of the primitive cell below. A small v is a vacancy.", "structure_in_HSE06": {"in_words": "One B lies on a 4-fold site of Si, with 4 O at 1.45 to 1.63 Å.", "atoms_as_element_x_y_z_spin": ["B 0.00 0.00 0.00 -0.01", "O -1.14 -0.10 0.89 0.04", "O 1.14 -0.10 0.89 0.04", "O 0.00 0.99 -1.08 0.02", "O 0.00 -1.31 -0.97 0.86", "Hf 0.00 -0.16 2.80 0.00"]}, "spin_on_all_atoms_by_element": {"HSE06": {"B": -0.01, "Hf": -0.02, "O": 1.03, "Si": 0.0}, "DD-PBE0": {"B": -0.01, "Hf": -0.02, "O": 1.03, "Si": 0.0}, "r²SCAN": {"B": -0.02, "Hf": -0.02, "O": 1.04, "Si": 0.0}, "PBEsol": {"B": -0.01, "Hf": -0.02, "O": 1.04, "Si": 0.0}}, "isotopes": {"¹¹B": {"I": "3/2", "γ/2π_MHz/T": 13.663, "Q_barn": 0.04059, "natural_abundance_percent": 80.1, "tests_on_radicals": {"with s-like spin": {"all_electron_a_in_HSE06_MHz": 375, "VASP's_error_percent": {"HSE06": 1, "r²SCAN": 2, "PBEsol": 4}}, "with pure p spin": {"all_electron_a_in_HSE06_MHz": -22.0, "VASP's_error_percent": {"HSE06": 99, "r²SCAN": -81, "PBEsol": 5}}, "VASP's_error_in_b_in_HSE06_percent": 2}}, "¹⁷O": {"I": "5/2", "γ/2π_MHz/T": -5.774, "Q_barn": -0.0256, "natural_abundance_percent": 0.038, "tests_on_radicals": {"with s-like spin": {"all_electron_a_in_HSE06_MHz": -275, "VASP's_error_percent": {"HSE06": 3, "r²SCAN": 15, "PBEsol": 6}}, "with pure p spin": {"all_electron_a_in_HSE06_MHz": -58.8, "VASP's_error_percent": {"HSE06": 5, "r²SCAN": 69, "PBEsol": 19}}, "VASP's_error_in_b_in_HSE06_percent": 2}}, "¹⁷⁷Hf": {"I": "7/2", "γ/2π_MHz/T": 1.728, "Q_barn": 3.37, "natural_abundance_percent": 18.6, "tests_on_radicals": {"with pure d spin": "none", "with s-like spin": {"all_electron_a_in_HSE06_MHz": 511, "VASP's_error_percent": {"HSE06": 10, "r²SCAN": 10, "PBEsol": 12}}, "VASP's_error_in_b_in_HSE06_percent": -7}}, "²⁹Si": {"I": "1/2", "γ/2π_MHz/T": -8.465, "natural_abundance_percent": 4.6832, "tests_on_radicals": {"with s-like spin": {"all_electron_a_in_HSE06_MHz": -416, "VASP's_error_percent": {"HSE06": 1, "r²SCAN": -5, "PBEsol": 2}}, "with pure p spin": {"all_electron_a_in_HSE06_MHz": -145, "VASP's_error_percent": {"HSE06": 3, "r²SCAN": -15, "PBEsol": 8}}, "VASP's_error_in_b_in_HSE06_percent": -1}}}, "about_the_shells": "No symmetry was imposed on the runs. The approximate point group has those of the crystal's operations that keep the nearby atoms within 0.07 Å (0.2 Å in a flexible network, if its bonds match), and the main spins and their couplings within 15%, in HSE06 or on a mesh if one was run. Spins and tensors are averaged over it, since the supercell and its k-point often have less symmetry than the defect. Where they split like nuclei by more than that, the group found is too low. A shell is the nuclei of one element that lie about as far from the defect's middle and whose principal values match within about 5% of the largest, by symmetry or by chance. Its values are their mean, and its place, neighbours and axis are those of one of them. Only the defect's own atoms, those with the most spin and the most strongly coupled are given, and none that lies nearly as close to the defect's image in the next cell. The values are for one frozen structure, whose spin can be gathered on fewer atoms than ESR finds. A real centre that hops or tunnels between like distortions shows their average, and one on another of the host's sites may differ.", "approximate_point_group": "Cs", "shells": [{"nucleus": "¹¹B", "count": 1, "role": "the defect's own", "place_Å": "0.00 0.00 0.00", "from_the_nearest_atom_with_the_most_spin_Å": 1.63, "neighbours": "4 O at 1.45 to 1.63 Å", "spin_on_each_atom": {"HSE06": -0.014, "DD-PBE0": -0.014, "r²SCAN": -0.017, "PBEsol": -0.013}, "spin_in_its_sphere_in_HSE06": {"s": -0.003, "p": -0.012}, "isotropic_a_MHz": {"HSE06": -13.4, "DD-PBE0": -13.4, "r²SCAN": -15.7, "PBEsol": -13.0}, "core's_part_of_a_in_HSE06_MHz": 1.6, "axial_b_MHz": {"HSE06": 2.85, "DD-PBE0": 2.93, "r²SCAN": 2.16, "PBEsol": 1.43}, "principal_values_in_HSE06_MHz": [-16.6, -15.9, -7.69], "axis_of_b_in_HSE06": "0.00 0.76 0.65", "quadrupole_coupling_eQVzz/h_MHz": {"HSE06": 1.76, "DD-PBE0": 1.79, "r²SCAN": 1.61, "PBEsol": 1.27}, "η_in_HSE06": 0.19}, {"nucleus": "¹⁷O", "count": 1, "role": "the one with the most spin in HSE06", "place_Å": "0.00 -1.31 -0.97", "neighbours": "1 B at 1.63 Å and 2 Hf at 2.30 to 2.37 Å", "spin_on_each_atom": {"HSE06": 0.86, "DD-PBE0": 0.873, "r²SCAN": 0.749, "PBEsol": 0.575}, "spin_in_its_sphere_in_HSE06": {"s": 0.013, "p": 0.685}, "isotropic_a_MHz": {"HSE06": -53.7, "DD-PBE0": -55.4, "r²SCAN": -93.5, "PBEsol": -23.3}, "core's_part_of_a_in_HSE06_MHz": 109, "axial_b_MHz": {"HSE06": -128, "DD-PBE0": -130, "r²SCAN": -113, "PBEsol": -84.5}, "principal_values_in_HSE06_MHz": [-309, 74.4, 73.9], "axis_of_b_in_HSE06": "1.00 0.00 0.00", "quadrupole_coupling_eQVzz/h_MHz": {"HSE06": -13.5, "DD-PBE0": -13.8, "r²SCAN": -11.2, "PBEsol": -7.26}, "η_in_HSE06": 0.46}, {"nucleus": "¹⁷O", "count": 2, "place_Å": "-1.14 -0.10 0.89", "from_the_nearest_atom_with_the_most_spin_Å": 2.5, "neighbours": "1 B at 1.45 Å and 2 Hf at 2.14 to 2.22 Å", "spin_on_each_atom": {"HSE06": 0.043, "DD-PBE0": 0.039, "r²SCAN": 0.073, "PBEsol": 0.105}, "spin_in_its_sphere_in_HSE06": {"s": 0.001, "p": 0.039}, "isotropic_a_MHz": {"HSE06": -3.96, "DD-PBE0": -4.07, "r²SCAN": -7.58, "PBEsol": -3.21}, "core's_part_of_a_in_HSE06_MHz": 6.39, "axial_b_MHz": {"HSE06": -7.87, "DD-PBE0": -7.26, "r²SCAN": -12.3, "PBEsol": -16.3}, "principal_values_in_HSE06_MHz": [-19.7, 4.03, 3.79], "axis_of_b_in_HSE06": "-0.08 0.81 0.58", "quadrupole_coupling_eQVzz/h_MHz": {"HSE06": -4.01, "DD-PBE0": -4.06, "r²SCAN": -3.46, "PBEsol": -2.92}, "η_in_HSE06": 0.51}, {"nucleus": "¹⁷⁷Hf", "count": 1, "place_Å": "0.00 -3.54 -1.57", "from_the_nearest_atom_with_the_most_spin_Å": 2.3, "neighbours": "8 O at 2.06 to 2.30 Å", "spin_on_each_atom": {"HSE06": -0.007, "DD-PBE0": -0.006, "r²SCAN": -0.007, "PBEsol": -0.006}, "spin_in_its_sphere_in_HSE06": {"p": -0.001, "d": -0.006}, "isotropic_a_MHz": {"HSE06": -11.2, "DD-PBE0": -11.3, "r²SCAN": -10.9, "PBEsol": -8.74}, "axial_b_MHz": {"HSE06": -0.71, "DD-PBE0": -0.74, "r²SCAN": -0.68, "PBEsol": -0.46}, "principal_values_in_HSE06_MHz": [-12.6, -10.5, -10.5], "axis_of_b_in_HSE06": "0.00 0.96 0.27"}, {"nucleus": "¹⁷⁷Hf", "count": 1, "place_Å": "0.00 -0.12 -3.03", "from_the_nearest_atom_with_the_most_spin_Å": 2.37, "neighbours": "8 O at 2.08 to 2.37 Å", "spin_on_each_atom": {"HSE06": -0.009, "DD-PBE0": -0.009, "r²SCAN": -0.009, "PBEsol": -0.009}, "spin_in_its_sphere_in_HSE06": {"p": -0.001, "d": -0.008}, "isotropic_a_MHz": {"HSE06": -9.99, "DD-PBE0": -9.98, "r²SCAN": -9.8, "PBEsol": -8.95}, "axial_b_MHz": {"HSE06": -0.49, "DD-PBE0": -0.5, "r²SCAN": -0.49, "PBEsol": -0.38}, "principal_values_in_HSE06_MHz": [-11.0, -9.64, -9.37], "axis_of_b_in_HSE06": "0.00 -0.61 0.79"}, {"nucleus": "¹⁷⁷Hf", "count": 1, "place_Å": "0.00 -0.16 2.80", "from_the_nearest_atom_with_the_most_spin_Å": 3.94, "neighbours": "8 O at 2.11 to 2.33 Å", "spin_on_each_atom": {"HSE06": 0.0, "DD-PBE0": 0.0, "r²SCAN": -0.002, "PBEsol": -0.003}, "isotropic_a_MHz": {"HSE06": -2.82, "DD-PBE0": -2.72, "r²SCAN": -3.42, "PBEsol": -3.96}, "axial_b_MHz": {"HSE06": 0.21, "DD-PBE0": 0.21, "r²SCAN": 0.2, "PBEsol": 0.13}, "principal_values_in_HSE06_MHz": [-3.09, -2.99, -2.39], "axis_of_b_in_HSE06": "1.00 0.00 0.00"}, {"nucleus": "¹⁷⁷Hf", "count": 1, "place_Å": "0.00 3.07 -1.54", "from_the_nearest_atom_with_the_most_spin_Å": 4.42, "neighbours": "8 O at 2.12 to 2.31 Å", "spin_on_each_atom": {"HSE06": -0.001, "DD-PBE0": -0.001, "r²SCAN": -0.001, "PBEsol": -0.001}, "spin_in_its_sphere_in_HSE06": {"d": -0.001}, "isotropic_a_MHz": {"HSE06": -1.94, "DD-PBE0": -1.91, "r²SCAN": -2.41, "PBEsol": -2.76}, "axial_b_MHz": {"HSE06": -0.06, "DD-PBE0": -0.06, "r²SCAN": -0.08, "PBEsol": -0.11}, "principal_values_in_HSE06_MHz": [-2.06, -1.9, -1.85], "axis_of_b_in_HSE06": "0.00 0.99 -0.13"}, {"nucleus": "²⁹Si", "count": 1, "place_Å": "0.00 -3.46 1.40", "from_the_nearest_atom_with_the_most_spin_Å": 3.2, "neighbours": "4 O at 1.62 to 1.63 Å", "spin_on_each_atom": {"HSE06": 0.0, "DD-PBE0": 0.0, "r²SCAN": -0.001, "PBEsol": -0.001}, "isotropic_a_MHz": {"HSE06": 0.86, "DD-PBE0": 0.8, "r²SCAN": 1.43, "PBEsol": 1.73}, "axial_b_MHz": {"HSE06": -0.37, "DD-PBE0": -0.38, "r²SCAN": -0.33, "PBEsol": -0.26}, "principal_values_in_HSE06_MHz": [1.29, 1.16, 0.12], "axis_of_b_in_HSE06": "0.00 -0.66 0.75"}], "agreement_between_methods": {"about": "Each is against HSE06. The overlap is 1 − Σ|s − s′|/Σ(|s| + |s′|) over all atoms, and is 1 where their spins are the same. The counts and the mean are over the shells above that have a principal value of 5 MHz or more in HSE06, and the mean is of the changes' sizes, in the principal value whose axis lies nearest to that of HSE06's largest. DD-PBE0 has nearly HSE06's share of exact exchange in this host, so their agreement is little test.", "DD-PBE0": {"overlap_of_the_atoms'_spins": 0.99, "shells_with_the_same_sign_of_a": "5 of 5", "same_strongest_shell": true, "mean_change_in_the_largest_principal_value_percent": 2}, "r²SCAN": {"overlap_of_the_atoms'_spins": 0.89, "shells_with_the_same_sign_of_a": "5 of 5", "same_strongest_shell": true, "mean_change_in_the_largest_principal_value_percent": 16}, "PBEsol": {"overlap_of_the_atoms'_spins": 0.73, "shells_with_the_same_sign_of_a": "5 of 5", "same_strongest_shell": true, "mean_change_in_the_largest_principal_value_percent": 33}}, "host_crystal": {"space_group": "I4_1/amd", "primitive_cell_Å": ["3.2906 3.2906 2.9854", "-3.2906 -3.2906 2.9854", "3.2906 -3.2906 -2.9854"], "supercell_matrix": [[3, 1, 1], [-1, 0, 2], [-2, -3, -2]], "nearest_image_Å": 13.7}, "run_times": ["a rough start in PBEsol or PBEsol+U, an HSE06 relaxation, and the couplings in HSE06 and then in the three other methods, in VASP (180 atoms): 9,399 s on 16 vCPUs (Intel Xeon)."]}